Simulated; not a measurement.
{"step": "CH3C(CH2)NCHCNC* → CH3C(CH2)NCHC* + CN*", "face": "δ-Ni₂Si(100)", "about": "Part of a network of reactions for the thermal atomic layer deposition of Ni2Si on itself. The slab was cut from the crystal at rev-vdW-DF2's lattice (a = 5.016, b = 3.715, c = 7.040 Å), and is 6.9 Å thick, with its lowest 44% of atoms held and Ni outermost. In rev-vdW-DF2 it had the lowest surface energy, by only 1 to 3%, of 57 endings of 9 low-index faces that aren't polar, each in its smallest cell, at chemical potentials midway between those of the film's equilibria with its two neighbouring solids. In rev-vdW-DF2's tests of this slab with Cl, CO and an adatom, a finer k-mesh than the energies' moved an energy of adsorption by up to 0.007 eV (0.5%), a wider cell (where the site was the same) by 0.009 eV (0.7%), and more held layers by 0.07 eV (5.0%), where the percentages are of those energies' mean size. The film is taken to be this form of the crystal, though it may grow in another, or be amorphous.", "method": "Plane-wave PAW DFT in our DFT code. rev-vdW-DF2 made the structures and vibrations, from starts that learned potentials proposed, and r²SCAN+rVV10, optB88-vdW and RPBE are single points on those structures. optB88-vdW is close kin to rev-vdW-DF2, so their agreement shows little, and RPBE has no dispersion, so it binds large fragments too weakly. A star marks what is adsorbed. Each fragment is alone in its cell on a clean face, where a film that grows is crowded and rough. Energies are electronic, with no zero-point energy unless they say so. The slab is Ni48Si24, with its lowest 32 atoms held, in a cell of 1.05 nm² by 25 Å, with a dipole correction. Its k-mesh is 2×2 shifted for structures and 3×3 for energies, which are extrapolated from a Gaussian smearing of 0.2 eV. Each energy had a search for lower electronic states. rev-vdW-DF2's also tested for a magnet, and the other methods have spin only where it found one. Wavenumbers are with the slab held still, so by the reduced mass the stretch of a bond to one of its atoms is too low, by up to about half where that atom is much the lighter. Reactants and products are each at their lowest found, and apart, from runs that aren't among those timed here. Atoms count as bonded within 1.22 times the sum of their covalent radii plus 0.1 Å, and hollows of different stacking aren't told apart.", "search": "The learned potential PET-MAD began 18 scans and 40 guesses with the bonds half made, and refined the lowest, which it also tried at 24 other places. Another learned potential climbed from 32 copies of the lowest tops. DFT tried 2 of the lowest paths, and a lower one may exist. Moves between sites and conformers are taken to be faster than the step. One calculator jumped between all these structures, which is the likely cause of any warning on its trajectory's energy.", "known_errors": ["Against 15 barriers of small molecules on Ru, Rh, Ir and NiAl, derived from measurements (three are those of functionals that match molecular beams, one of them RPBE), the mean absolute error was 0.41 eV (46% of the mean size) in rev-vdW-DF2, 0.50 (55%) in r²SCAN+rVV10, 0.35 (39%) in optB88-vdW and 0.16 (18%) in RPBE. On average rev-vdW-DF2 put the 7 from the gas 0.56 eV (77%) too low, the 5 splittings on the surface 0.29 eV (31%) too low and the 3 recombinations 0.28 eV (22%) too high. In rev-vdW-DF2, 29 differences between them of over 0.2 eV (0.87 on average) were 58% off, and 86% had the right sign. So rev-vdW-DF2 missed our pass mark (0.2 eV and 25%, with differences under 50% off and 85% right in sign). RPBE met it. Trends between faces are barely tested. No measured case had a halogen, a precursor or a large ligand, or was on Mo or a silicide.", "A random 162 steps were searched again on PET-MAD alone, about three times as hard and from another seed. In rev-vdW-DF2 its top was over 0.1 eV lower (about 14% of a typical barrier) in 24, and that much higher in 11. Only 10 of the lower ones were converged saddles that lead to the products, and those were at most 0.5 eV lower.", "As a test of the program alone, VASP made r²SCAN+rVV10 single points on the same structures for 1099 steps of smaller fragments without spin. Its barriers differed from our DFT code's by a mean 0.004 eV (0.6% of their mean size), and by at most 0.03."], "outcome": "The top is a saddle that was converged on DFT's forces, with a negative curvature along its mode. DFT relaxations from its two sides gave the structures before and after it. Those could stop at 0.05 eV/Å, so either may be a shelf and no true minimum.", "top_above_the_reactants_eV": {"rev-vdW-DF2": 0.87, "r²SCAN+rVV10": 0.82, "optB88-vdW": 0.81, "RPBE": 0.72, "range": "0.15 eV, 19% of their mean size (0.06 eV without RPBE)"}, "reaction_energy_eV": {"rev-vdW-DF2": -0.37, "r²SCAN+rVV10": -0.53, "optB88-vdW": -0.48, "RPBE": -0.35, "range": "0.18 eV, 42% of their mean size (0.16 eV without RPBE)", "signs": "agree"}, "rates": {"about": "By transition-state theory, at kT/h over the highest in free energy of the top and the two sides, with no tunnelling, diffusion or count of equivalent paths. Where two fragments meet, a constant is per site, and is to be multiplied by both coverages. The adsorbate's atoms vibrate harmonically on a rigid slab, with imaginary modes and those under 50 cm⁻¹ raised to that, which understates the entropy of what is loosely bound.", "°C": [200, 300, 400], "forward": {"rev-vdW-DF2_zero_point_change_to_the_top_eV": -0.05, "rev-vdW-DF2_prefactor_over_the_top_at_300_°C_per_s": "1.1e+13", "log10_rate_constant_per_s": {"rev-vdW-DF2": [4.3, 5.9, 7.0], "r²SCAN+rVV10": [4.7, 6.2, 7.3], "optB88-vdW": [4.9, 6.4, 7.4], "RPBE": [5.9, 7.2, 8.1], "range": [1.6, 1.3, 1.1], "range_without_RPBE": [0.6, 0.5, 0.4]}}, "backward": {"rev-vdW-DF2_zero_point_change_to_the_top_eV": -0.02, "rev-vdW-DF2_prefactor_over_the_top_at_300_°C_per_s": "4.6e+12", "log10_rate_constant_per_s": {"rev-vdW-DF2": [-0.4, 1.9, 3.5], "r²SCAN+rVV10": [-1.6, 0.9, 2.7], "optB88-vdW": [-0.9, 1.5, 3.1], "RPBE": [1.4, 3.4, 4.8], "range": [3.0, 2.5, 2.1], "range_without_RPBE": [1.2, 1.0, 0.8]}}}, "in_rev-vdW-DF2": {"apart": {"CH3C(CH2)NCHCNC*": "C to 2 Ni (×2); C to 1 Ni (×3); N to 1 Ni and 1 Si", "CH3C(CH2)NCHC*": "C to 3 Ni and 1 Si; N to 1 Si; C to 1 Ni (×2)", "CN*": "C to 1 Ni; N to 1 Ni"}, "along_the_path": {"before": {"eV_against_the_top_on_the_structures_mesh": -0.5, "parting_N2–C3_Å": 1.43, "bonded": "C to 1 Ni (×3); N to 1 Ni (×2); C to 2 Ni"}, "top": {"eV_against_the_top_on_the_structures_mesh": 0.0, "parting_N2–C3_Å": 1.94, "bonded": "C to 1 Ni (×3); N to 1 Ni (×2); C to 2 Ni"}, "after": {"eV_against_the_top_on_the_structures_mesh": -0.83, "parting_N2–C3_Å": 3.08, "bonded": "C to 1 Ni (×3); N to 1 Ni (×2); C to 2 Ni and 1 Si"}}, "at_the_top": {"bonds_to_the_slab_Å": {"C1–Ni(s)": [1.85], "N2–Ni(s)": [2.13], "C3–Ni(s)": [1.85, 1.91], "N6–Ni(s)": [2.01], "C7–Ni(s)": [2.09], "C8–Ni(s)": [2.06]}, "own_bonds_Å": {"C1–N2": 1.22, "C3–C4": 1.39, "C4–N6": 1.36, "N6–C7": 1.42, "C7–C8": 1.41, "C7–C11": 1.5}, "bader_charge_e": -1.06, "bader_charges_e": {"C1": 0.57, "N2": -1.18, "C3": -0.25, "C4": 0.47, "N6": -1.06, "C7": 0.27, "C8": -0.14, "C11": 0.03}, "work_function_eV": {"clean": 4.95, "with_it": 4.57}, "d_band_centre_of_the_bonded_atoms_when_clean_eV": -1.45, "largest_move_of_a_slab_atom_Å": 0.58, "wavenumbers_cm-1": "335i 89 127 157 185 200 225 282 319 325 340 371 381 408 411 439 505 566 621 739 805 854 864 958 977 1008 1177 1216 1261 1321 1359 1381 1413 1422 1457 1749 2924 2989 3024 3034 3042 3126", "structure_Å": "C1 0.00 0.00 1.33; N2 0.97 -0.50 1.86; C3 2.68 -0.83 1.01; C4 3.35 -1.69 1.87; H5 2.87 -1.96 2.82; N6 4.51 -2.33 1.56; C7 4.60 -3.66 2.04; C8 3.46 -4.48 2.12; H9 3.55 -5.47 2.58; H10 2.45 -4.06 2.10; C11 5.93 -4.08 2.62; H12 6.77 -3.57 2.13; H13 6.08 -5.16 2.55; H14 5.94 -3.80 3.69; Ni(s) -1.18 0.72 0.10; Ni(s) 1.22 -1.56 0.03; Ni(s) 3.06 0.14 -0.52; Ni(s) 5.56 -2.32 -0.15; Ni(s) 4.05 -4.36 0.15"}}, "notes_on_the_results": {"doubts": ["CH3C(CH2)NCHC* moves an atom of the slab by 0.8 Å, so it doesn't simply lie on the face as that was cut."]}, "run_times": ["a search for a fragment's poses with the learned potential PET-MAD (86 atoms): 885 s on 16 vCPUs (AMD EPYC).", "a search for a step's saddles with the learned potential PET-MAD (86 atoms): 454 s on 16 vCPUs (AMD EPYC).", "rev-vdW-DF2 search for a saddle and its ends in our DFT code, with the learned potential PET-MAD choosing the steps (86 atoms): 485 s on 16 vCPUs (AMD EPYC).", "rev-vdW-DF2 relaxation of a slab in our DFT code (72 atoms): 23 s on 16 vCPUs (AMD EPYC).", "rev-vdW-DF2 single point on a slab in our DFT code, with a search for lower electronic states, 3 runs (72 to 86 atoms): 17 to 371 s each on 16 vCPUs (AMD EPYC).", "r²SCAN+rVV10 single point on a slab in our DFT code, with a search for lower electronic states, 2 runs (72 to 86 atoms): 100 to 502 s each on 16 vCPUs (AMD EPYC, Intel Xeon).", "optB88-vdW single point on a slab in our DFT code, with a search for lower electronic states, 2 runs (72 to 86 atoms): 37 to 71 s each on 16 vCPUs (AMD EPYC, Intel Xeon).", "RPBE single point on a slab in our DFT code, with a search for lower electronic states, 2 runs (72 to 86 atoms): 30 to 37 s each on 16 vCPUs (AMD EPYC).", "searches for saddles and their ends with a learned potential, and not DFT (86 atoms): 15 s on one shared H100.", "rev-vdW-DF2 force constants of an adsorbate by finite differences in our DFT code, 3 runs (86 atoms): 380 to 483 s each on 16 vCPUs (AMD EPYC)."]}